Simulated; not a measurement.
{"formula": "RuGa6", "space_group": "Cmcm", "property": "relaxed structure and formation energy", "method": {"name": "r²SCAN", "program": "dft", "known_error": "On alloys and other crystals with few anions or none in our tests, it missed measured formation enthalpies by 0.05 eV per atom and volumes by 1.5% on average. Its competing phases and elements may have used any of our builds. Put on one zero, their energies agreed within 0.13 meV per atom in nine of ten, but about one magnetic run in fifty ended in another state."}, "notes": ["The hull is built from a list of measured and predicted phases of these elements, in the same method. Most of those were relaxed by a learned potential and then loosely by DFT, which in a few left the potential's cell as it was.", "In our tests the cohesive energies of 22 transition metals missed by 0.4 eV per atom on average, and a compound carries its elements' errors in proportion.", "The states at the Fermi level are averaged over about 0.1 eV.", "A label such as Ga1 counts that element's sites, in the structure's order.", "The formation energy is relative to hcp Ru and α-Ga.", "Our list of phases has no other structure of this formula, so none was compared."], "structure": {"cell": {"a": 7.308, "b": 6.609, "c": 9.33}, "sites": [["Ru", "4c", 0, 0.035, 0.25], ["Ga", "8e", 0.183, 0, 0], ["Ga", "8f", 0, 0.3651, 0.1044], ["Ga", "8g", 0.1797, 0.7033, 0.25]], "relaxed_in": "r²SCAN", "before_relaxation": {"source": "a calculated one from the Alexandria database", "space_group": "Cmcm", "cell": {"a": 7.437, "b": 6.727, "c": 9.362}, "sites": [["Ru", "4c", 0, 0.0343, 0.25], ["Ga", "8e", 0.1828, 0, 0], ["Ga", "8f", 0, 0.3631, 0.103], ["Ga", "8g", 0.1804, 0.7055, 0.25]]}}, "values": {"formation_energy_eV_per_atom": -0.108, "energy_above_hull_meV_per_atom": 119, "cohesive_energy_eV_per_atom": 3.44, "band_gap_eV": 0.0, "states_at_fermi_level_per_eV_per_atom": 0.21, "unenhanced_sommerfeld_coefficient_mJ_per_K2_per_mol_of_atoms": 0.49, "density_g_per_cm3": 7.66, "volume_Å3_per_atom": 16.09, "magnetic_order": "none", "dimensions_of_bonding": 3, "is_polar": false, "nearest_neighbours_Å": {"Ru–Ga": 2.56, "Ga–Ga": 2.63}, "neighbours": {"Ru": "10 Ga at 2.56 to 2.70 Å", "Ga1": "9 Ga at 2.67 to 3.05 Å and 2 Ru at 2.70 Å", "Ga2": "1 Ru at 2.57 Å and 10 Ga at 2.64 to 2.93 Å", "Ga3": "2 Ru at 2.56 and 2.59 Å and 9 Ga at 2.63 to 3.05 Å"}, "lowest_mixture_of_other_formulas": [{"formula": "RuGa3", "space_group": "P4_2/mnm", "share_of_atoms": 0.571, "formation_energy_eV_per_atom": -0.398, "structure_is_from": "the Materials Project"}, {"formula": "Ga", "share_of_atoms": 0.429}], "energy_above_that_mixture_meV_per_atom": 119}, "notes_on_the_results": {"notes": ["DFT reaches this structure both by itself and after a learned potential has taken the relaxation's first steps. No distortion of lower symmetry was looked for, except any that an order of spins or orbitals brings, so the crystal may be unstable against one.", "No lower state came from starting with parallel or opposed spins.", "Its electrons could fill whole bands, but these overlap the next by at least 0.99 eV."]}, "run_times": {"relaxation_and_ground_state": ["The learned potential PET-MAD, first guess at the structure, which DFT may not use (14 atoms): 13 s on 4 vCPUs (AMD EPYC).", "r²SCAN single point, 7 runs (14 atoms): from 15 s (144 k-points, light settings) to 39 s (144 k-points, spin-polarised, light settings) on 4 vCPUs (Intel Xeon), summing to 2.8 min.", "r²SCAN single point, 5 runs: from 11 s to 24 s (both of those: 28 atoms, 72 k-points, spin-polarised, light settings) on 16 vCPUs, summing to 92 s.", "r²SCAN relaxation, 3 runs (14 atoms): from 8 s (72 k-points, 5 steps) to 19 s (192 k-points, 9 steps) on 16 vCPUs (Intel Xeon), summing to 43 s.", "r²SCAN single point with band energies, 2 runs (14 atoms, 192 k-points): 16 s (bands at 187 k-points) and 49 s (bands at 592 k-points) on 16 vCPUs (Intel Xeon).", "r²SCAN single point with band energies, 2 runs (14 atoms, 192 k-points): 23 s (bands at 21 k-points) and 26 s (bands at 26 k-points) on 4 vCPUs (Intel Xeon).", "Together these used 68 vCPU-minutes."]}}